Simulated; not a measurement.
{"material": "amorphous SiO₂/largely crystalline HfO₂ with an oxide layer of 50% Ca and 50% La, at 3.6×10¹⁴ cations/cm²", "family": "thinner and thicker dipole layers between amorphous silica and largely crystalline hafnia", "design": {"dopant": "Ca", "codopant": "La", "share": 50, "cations": 4}, "added_cations_1e14_per_cm2": {"Ca": 1.81, "La": 1.81}, "method": "Learned potentials made this structure. NEP89 quenched the two films, and PET-MAD relaxed them, and then, with every mass set to 25 u, melted the middle of the stack at 5000 K, held it at 3200 K for 4.5 ps, cooled it to 1400 K in 9 ps and then to 100 K, and relaxed it. r²SCAN at 500 eV (PAW, Γ point, dipole correction) then relaxed it for up to 12 steps, towards 0.12 eV/Å. Atoms tagged 0 stayed where the potentials put them, and those tagged 2 moved as one body. The undoped stacks' and crystalline oxides' values were calculated beforehand in the DFT code, with the same PAW files. A threshold shift is the vacuum step of a blank, which is the same stack with a layer of HfO₂, less this stack's. The blank's layer has as many cations as this one. What HSE06 adds to the blank is taken from a blank with eight. No cell was tested for whether bonds still join the silica to the hafnia.", "check_against_measurements": "At this dose the method failed its check. With La, Al and Y, mean shifts from the blank were 0.165 V off, where predicting no shift gives 0.166, though the three came out in the measured order. From the stack with no layer, which wasn't the check's zero, they were 0.05 V off. The measured values were interpolated or scaled from other doses, and the other elements and quantities are unchecked at this one. No measured shift was compared for Ca. Measured with La alone, in other stacks: −55 mV for each 10¹⁴/cm² (Suarez-Segovia et al., IEEE Electron Device Letters), and −0.35 V from a cap of unknown dose (Sato et al., VLSI Symposium 2008).", "limits": "There is no silicon channel, gate metal or fixed charge, and the layer was put at the interface by hand. The potentials have no explicit long-range electrostatics. PET-MAD's energies favour large dipoles more than r²SCAN's do, so it probably exaggerates differences between layers. The slab's free faces can set its gap. The melt's height is fixed by an assumed volume for each oxide, which the added thickness mostly repeats.", "note": "This is one small glass. Its step scatters from glass to glass by 0.6 to 1.2 V, depending on the layer, so only the mean of many is a prediction. A state's shares are as the DFT code divides it among the atoms, and another division would give other shares.", "zero_of_the_shifts": "The blank only adds HfO₂ to HfO₂, which should shift nothing, yet its vacuum step lies 0.21 ± 0.05 V from that of the stack with no layer, for an unknown cause. So the zero of these shifts is unsure by about that much, and those from the blank were mostly more negative than the measured ones.", "threshold_shift_of_all_cells_V": {"mean": -0.35, "standard_error": 0.078, "cells": 127, "mean_from_the_stack_with_no_layer": -0.136}, "r2SCAN": {"vacuum_step_hafnia_less_silica_eV": -0.688, "slab_gap_eV": 4.412, "highest_filled_state_shares": {"O": 0.96, "Si": 0.0, "Hf": 0.04, "La": 0.0, "Ca": 0.0}, "lowest_empty_state_shares": {"O": 0.42, "Si": 0.0, "Hf": 0.51, "La": 0.06, "Ca": 0.01}, "threshold_shift_V": -0.004, "largest_force_left_eV_per_angstrom": 0.351, "dopants": {"Ca": {"effective_coordination_number": 4.41, "oxygen_bond_angstrom": 2.39, "share_of_its_oxygens_on_Si": 0.5, "share_of_its_oxygens_on_Hf": 0.8}, "La": {"effective_coordination_number": 4.77, "oxygen_bond_angstrom": 2.373, "share_of_its_oxygens_on_Si": 0.22, "share_of_its_oxygens_on_Hf": 0.89}}, "Si_O_Si_bridges": 44, "oxygens_on_one_Si": 8, "O_O_bonds": 0}, "structure_from_the_learned_potentials": {"cell_angstrom": [10.5, 10.5, 28.0], "elements": "O Si O O Si O O O O O O O Si Si O O Si Si O O Si O O O O O O Si Si O Si Si O Si Si Si O Si O O O Si Si O O O O O Si Si O O Si Si O O O O O O Si O O O O Si O O O O Si O O O O Hf O O Hf O O O O O O O Hf O O O O O O Hf O O O O Hf O O O Hf Hf O O Hf Hf O O O O O O O O Hf O Hf O Hf Hf O Hf O Hf O Hf O Hf Hf O Hf O O Hf O Hf Hf O O Hf O Hf O La O La O Ca O O Ca", "tags": "111010100010011100000100100111111011000101011111000100100001010010110010122222112211112221212122112212111122211111121222122221212111212122211211111111111", "positions_angstrom": [[2.066, 5.311, 9.928], [1.56, 9.099, 13.636], [0.648, 0.406, 10.602], [10.174, 3.996, 5.355], [5.247, 3.237, 10.985], [6.128, 1.006, 5.833], [5.527, 1.883, 10.161], [4.032, 7.667, 8.456], [0.287, 7.834, 7.671], [8.171, 8.088, 8.021], [7.44, 1.471, 13.1], [9.475, 1.37, 5.746], [5.433, 10.312, 6.728], [2.721, 3.927, 9.435], [9.841, 8.687, 10.024], [9.042, 10.353, 12.011], [9.619, 8.668, 8.421], [2.504, 10.096, 6.989], [2.319, 4.42, 5.734], [2.261, 8.677, 6.187], [0.765, 8.012, 6.127], [6.865, 6.934, 10.097], [1.303, 0.606, 6.616], [10.314, 9.224, 5.516], [6.495, 6.137, 12.669], [5.412, 8.695, 6.41], [7.575, 3.194, 5.657], [10.137, 3.667, 11.464], [3.88, 10.295, 11.946], [3.7, 3.651, 10.698], [6.006, 6.016, 11.155], [8.18, 1.192, 11.681], [10.192, 4.173, 9.946], [4.936, 7.294, 7.152], [2.767, 6.328, 11.002], [1.651, 1.651, 10.767], [6.409, 2.52, 7.96], [6.594, 1.3, 9.021], [6.242, 6.45, 7.6], [1.898, 2.5, 9.385], [8.523, 5.543, 8.579], [10.279, 9.671, 11.226], [10.264, 0.127, 6.4], [7.768, 0.926, 10.081], [1.062, 2.839, 11.788], [2.984, 9.358, 12.936], [6.203, 4.475, 10.568], [4.396, 6.339, 11.033], [9.132, 2.937, 6.064], [0.816, 5.0, 5.988], [6.099, 10.469, 8.21], [2.313, 7.788, 10.416], [6.217, 2.586, 6.334], [9.75, 4.507, 8.453], [1.446, 7.768, 14.528], [9.269, 3.171, 7.668], [0.504, 5.069, 7.586], [4.152, 6.164, 6.276], [0.719, 6.55, 5.423], [4.218, 9.503, 10.555], [3.755, 4.588, 6.506], [2.176, 5.873, 12.442], [2.544, 9.824, 8.581], [3.454, 4.271, 8.07], [0.512, 8.812, 12.388], [7.463, 6.754, 8.592], [5.16, 3.17, 12.589], [9.034, 2.538, 11.536], [3.888, 0.28, 6.586], [4.923, 3.544, 6.008], [3.3, 8.693, 9.492], [9.679, 10.195, 7.863], [1.573, 7.682, 17.96], [2.781, 2.412, 20.625], [0.055, 2.403, 20.819], [4.185, 7.653, 21.115], [2.813, 0.655, 22.576], [8.065, 0.655, 22.576], [0.101, 3.936, 16.729], [1.107, 2.449, 15.838], [0.049, 5.9, 20.824], [8.059, 4.154, 22.59], [1.733, 0.741, 17.907], [4.055, 2.275, 17.041], [2.958, 1.115, 11.534], [8.983, 2.654, 16.65], [9.432, 4.15, 21.115], [2.809, 4.152, 22.585], [0.374, 0.648, 22.634], [9.886, 4.814, 12.534], [2.772, 5.898, 20.628], [3.51, 9.847, 16.66], [8.022, 5.898, 20.629], [8.198, 2.394, 18.521], [8.032, 2.414, 20.629], [0.056, 9.398, 20.816], [3.54, 1.76, 14.409], [1.112, 10.321, 14.612], [1.523, 2.403, 22.207], [8.062, 7.651, 22.58], [9.34, 5.616, 16.848], [5.62, 7.658, 22.645], [5.277, 4.222, 17.04], [0.457, 6.163, 13.642], [6.301, 0.713, 15.595], [0.805, 5.002, 15.127], [4.185, 4.154, 21.114], [6.774, 2.406, 22.212], [5.302, 9.403, 20.823], [5.933, 3.577, 15.238], [9.253, 0.68, 19.046], [6.667, 5.811, 16.785], [3.89, 7.683, 19.004], [1.556, 4.129, 18.124], [3.834, 5.578, 16.806], [0.37, 7.651, 22.64], [5.569, 1.75, 14.034], [5.625, 0.654, 22.637], [9.437, 7.649, 21.112], [5.618, 4.154, 22.644], [5.324, 0.227, 17.279], [4.191, 0.656, 21.111], [2.81, 7.651, 22.582], [6.769, 5.903, 22.215], [5.306, 2.407, 20.822], [2.333, 0.956, 15.768], [5.298, 5.906, 20.828], [2.705, 9.351, 18.462], [2.78, 9.402, 20.626], [8.0, 9.566, 18.458], [8.004, 5.679, 18.343], [4.004, 4.18, 18.987], [1.522, 9.398, 22.207], [8.804, 7.625, 18.758], [8.031, 9.401, 20.628], [2.751, 2.429, 18.537], [0.368, 4.15, 22.641], [9.442, 0.65, 21.11], [6.772, 9.403, 22.209], [4.032, 0.537, 19.026], [9.277, 6.917, 14.392], [1.518, 5.898, 22.211], [9.316, 4.145, 18.965], [2.848, 5.997, 18.412], [5.168, 0.253, 12.72], [7.475, 5.43, 14.554], [6.77, 3.907, 18.427], [10.229, 7.807, 16.433], [8.95, 9.65, 16.696], [2.911, 3.574, 13.144], [6.231, 9.071, 17.76], [6.812, 0.985, 18.368], [8.598, 0.823, 15.248]]}, "structure_after_r2SCAN": {"cell_angstrom": [10.5, 10.5, 28.0], "elements": "O Si O O Si O O O O O O O Si Si O O Si Si O O Si O O O O O O Si Si O Si Si O Si Si Si O Si O O O Si Si O O O O O Si Si O O Si Si O O O O O O Si O O O O Si O O O O Si O O O O Hf O O Hf O O O O O O O Hf O O O O O O Hf O O O O Hf O O O Hf Hf O O Hf Hf O O O O O O O O Hf O Hf O Hf Hf O Hf O Hf O Hf O Hf Hf O Hf O O Hf O Hf Hf O O Hf O Hf O La O La O Ca O O Ca", "tags": "111010100010011100000100100111111011000101011111000100100001010010110010122222112211112221212122112212111122211111121222122221212111212122211211111111111", "positions_angstrom": [[2.094, 5.313, 9.875], [1.669, 8.991, 13.56], [0.725, 0.381, 10.588], [10.174, 3.996, 5.355], [5.274, 3.255, 10.991], [6.128, 1.006, 5.833], [5.598, 1.894, 10.193], [4.032, 7.667, 8.456], [0.287, 7.834, 7.671], [8.171, 8.088, 8.021], [7.522, 1.556, 12.904], [9.475, 1.37, 5.746], [5.433, 10.312, 6.728], [2.74, 3.911, 9.433], [9.865, 8.677, 10.016], [9.116, 10.344, 11.998], [9.619, 8.668, 8.421], [2.504, 10.096, 6.989], [2.319, 4.42, 5.734], [2.261, 8.677, 6.187], [0.765, 8.012, 6.127], [6.886, 6.961, 10.088], [1.303, 0.606, 6.616], [10.314, 9.224, 5.516], [6.507, 6.176, 12.626], [5.412, 8.695, 6.41], [7.575, 3.194, 5.657], [10.214, 3.614, 11.408], [3.976, 10.268, 11.893], [3.74, 3.649, 10.667], [6.026, 6.031, 11.12], [8.265, 1.161, 11.541], [10.26, 4.237, 9.936], [4.936, 7.294, 7.152], [2.812, 6.315, 10.935], [1.729, 1.628, 10.762], [6.409, 2.52, 7.96], [6.594, 1.3, 9.021], [6.242, 6.45, 7.6], [1.928, 2.482, 9.375], [8.523, 5.543, 8.579], [10.35, 9.655, 11.201], [10.264, 0.127, 6.4], [7.801, 0.834, 9.992], [1.139, 2.815, 11.786], [3.096, 9.337, 12.911], [6.236, 4.485, 10.562], [4.43, 6.356, 10.96], [9.132, 2.937, 6.064], [0.816, 5.0, 5.988], [6.099, 10.469, 8.21], [2.321, 7.785, 10.404], [6.217, 2.586, 6.334], [9.75, 4.507, 8.453], [1.621, 7.615, 14.39], [9.269, 3.171, 7.668], [0.504, 5.069, 7.586], [4.152, 6.164, 6.276], [0.719, 6.55, 5.423], [4.268, 9.472, 10.503], [3.755, 4.588, 6.506], [2.255, 5.81, 12.365], [2.544, 9.824, 8.581], [3.454, 4.271, 8.07], [0.592, 8.801, 12.347], [7.463, 6.754, 8.592], [5.174, 3.175, 12.589], [9.175, 2.442, 11.286], [3.888, 0.28, 6.586], [4.923, 3.544, 6.008], [3.303, 8.689, 9.479], [9.679, 10.195, 7.863], [1.992, 7.415, 17.728], [3.219, 2.126, 20.342], [0.494, 2.118, 20.537], [4.624, 7.367, 20.833], [3.252, 0.369, 22.294], [8.503, 0.37, 22.294], [0.44, 3.753, 16.664], [1.819, 2.312, 16.294], [0.487, 5.614, 20.542], [8.497, 3.869, 22.308], [2.148, 0.34, 17.799], [4.498, 2.001, 16.875], [3.045, 1.08, 11.494], [9.482, 2.343, 16.383], [9.87, 3.865, 20.833], [3.248, 3.866, 22.303], [0.813, 0.363, 22.352], [9.886, 4.694, 12.532], [3.211, 5.612, 20.345], [3.878, 9.603, 16.344], [8.461, 5.612, 20.347], [8.622, 2.092, 18.244], [8.47, 2.128, 20.347], [0.494, 9.113, 20.534], [3.688, 1.616, 14.318], [1.212, 10.184, 14.592], [1.961, 2.117, 21.925], [8.5, 7.365, 22.298], [9.699, 5.402, 16.632], [6.059, 7.372, 22.362], [5.639, 3.962, 16.896], [0.62, 5.944, 13.593], [6.6, 0.512, 15.314], [1.167, 4.593, 14.878], [4.624, 3.869, 20.832], [7.212, 2.12, 21.93], [5.74, 9.117, 20.541], [6.28, 3.403, 15.082], [9.66, 0.398, 18.77], [6.967, 5.617, 16.684], [4.351, 7.388, 18.738], [1.891, 4.1, 18.072], [4.149, 5.248, 16.519], [0.809, 7.366, 22.357], [5.735, 1.674, 13.924], [6.063, 0.369, 22.355], [9.875, 7.363, 20.83], [6.056, 3.869, 22.361], [5.69, -0.021, 17.023], [4.629, 0.37, 20.829], [3.248, 7.365, 22.3], [7.207, 5.618, 21.933], [5.745, 2.121, 20.54], [2.65, 0.63, 15.684], [5.737, 5.62, 20.546], [3.16, 9.07, 18.242], [3.218, 9.116, 20.344], [8.309, 9.324, 18.218], [8.371, 5.422, 18.125], [4.402, 3.9, 18.713], [1.96, 9.113, 21.925], [9.186, 7.384, 18.494], [8.47, 9.116, 20.345], [3.028, 2.286, 18.2], [0.806, 3.864, 22.359], [9.88, 0.365, 20.827], [7.21, 9.117, 21.927], [4.514, 0.17, 18.758], [9.51, 6.778, 14.332], [1.956, 5.613, 21.929], [9.756, 3.846, 18.656], [3.229, 5.764, 18.159], [5.318, 0.185, 12.592], [7.619, 5.401, 14.39], [7.21, 3.624, 18.196], [10.555, 7.658, 16.353], [9.214, 9.436, 16.443], [2.999, 3.56, 13.361], [6.576, 8.802, 17.47], [7.222, 0.716, 18.067], [8.844, 0.544, 14.942]]}, "run_times": ["melt and quench of 2 cells with the learned potential PET-MAD, 64 runs (153 atoms): 2,078 to 5,791 s each on 4 vCPUs (AMD EPYC, Intel Xeon).", "r²SCAN relaxation, 127 runs (153 atoms): 92 to 796 s each on 16 vCPUs (AMD EPYC, Intel Xeon).", "HSE06 single point, 4 runs (153 atoms): 467 to 1,190 s each on 16 vCPUs (AMD EPYC, Intel Xeon)."]}